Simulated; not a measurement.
{"reaction": "As(NiPr2)3 → AsH(NiPr2)2 + iPrN=CMe2", "what": "β-Hydride elimination from NiPr2 in tris(diisopropylamino)arsine, in the gas", "ligands": {"NiPr2": "diisopropylamido"}, "about": "Each species is calculated as one uncharged molecule in vacuum, in its lowest form found, whatever its form in a real solid, liquid or vapour. Molecules are chosen to fill series, and some have never been made.", "series": ["β-Hydride elimination from NiPr2 in M(NiPr2)3, in the gas", "β-Hydride elimination from X in AsX3, in the gas"], "method": {"program": "The DFT code, in Gaussian basis sets, with all electrons and scalar relativity (X2C).", "structures": "Shapes, conformers and spins were searched with the learned potential OrbMol-v2. The lowest few of each spin were then relaxed in PBE0-D3(BJ), which also gave the harmonic vibrations. That used x2c-TZVPPall on C and H, and the energies' basis on other atoms.", "energies": "Single points on those structures, each with a search for lower electronic states, in x2c-TZVPPall (quadruple zeta from K on) with added diffuse functions, and with no counterpoise correction. Open shells are unrestricted, and so is a singlet where that lowers it. Each species has the spin that is lowest in ωB97M-V, which is the main method. ωB97M(2) is a double hybrid.", "thermal_terms": "An ideal gas at 1 bar, of rigid rotors with PBE0-D3(BJ)'s unscaled harmonic vibrations. The entropy of modes under about 100 cm⁻¹ is damped by Grimme's formula. Only one conformer counts, so entropies and free energies of floppy molecules are rough. All the methods share these terms, and the spin–orbit shift.", "charges_and_bond_orders": "Intrinsic charges and spin populations come from the DFT code's own form of intrinsic atomic orbitals, and bond orders are Wiberg–Mayer indices in similar orbitals.", "spin_orbit_coupling": "Only degenerate radicals' first-order lowering is counted, from their PBE0 orbitals, or for a free atom from the DFT code's built-in PBE atom."}, "check_against_measurements": "This kind of step is unchecked, as the check had no such case. On 16 measured enthalpies of reductive elimination (of H2, CH4, SiH4 or a halogen, mostly from groups 13 and 14), ωB97M-V is off by a mean of 11 kJ/mol (3.7%), and passes the marks that were set beforehand.", "check_of_the_search": "Of 139 random reactions that were searched again, with 2.5 times the effort and other random starts, 0 of 263 species and 2 of 32 saddles came out over 4 kJ/mol lower. The largest fall in a barrier was 41 kJ/mol (13%). The reaction enthalpies moved by a mean of 0.1 kJ/mol (0.04%). That leaves out 1 whose repeat hadn't ended.", "products_less_reactants": {"enthalpy_at_298_K_kJ_per_mol": {"ωB97M-V": 60.0, "PBE0-D3(BJ)": 55.6, "r²SCAN-D4": 42.3, "ωB97M(2)": 55.6}, "agreement": "The 4 values agree on its sign. They span 18 kJ/mol, or 29% of ωB97M-V's.", "its_parts_kJ_per_mol": {"ωB97M-V electronic energy": 77.0, "spin–orbit shift": 0.0, "PBE0-D3(BJ) zero-point energy": -19.8, "heating to 298 K": 2.7}, "PBE0-D3(BJ)_entropy_at_298_K_J_per_mol_K": 242, "ωB97M-V_Gibbs_energy_at_1_bar_kJ_per_mol": {"298 K": -12, "500 K": -60, "700 K": -107}, "D3(BJ)_dispersion's_part_of_PBE0's_value_kJ_per_mol": 51.7}, "barrier": {"path": "One step, in the reactant's spin, in which a hydrogen moves from the ligand's β carbon to the centre, through a four-membered ring. No other mechanism was searched, and one may be faster.", "search": "It's the lowest found in 48 tries with the learned potential OrbMol-v2, refined in PBE0-D3(BJ). It was followed downhill to both sides in PBE0-D3(BJ) too.", "check_against_measurements": "This reaction counts as unchecked, as the check had too few cases like it. A check on 9 measured activation energies (of β-hydride elimination from alkyls of B, Al and Ga, and of the decay of SiH4, Si2H6 and GeH4) missed its marks, as only 5 gave a saddle in PBE0. With ωB97M-V added for such saddles, 9 of the same cases give one, and ωB97M-V is off by a mean of 10 kJ/mol (6.3%), and most on Si2H6, whose saddle lies under its products. Its changes between like molecules are 83% off, and too few are clear for a verdict.", "from_the_separate_reactants_to_the_saddle_without_tunnelling": {"enthalpy_at_298_K_kJ_per_mol": {"ωB97M-V": 273.2, "PBE0-D3(BJ)": 252.1, "r²SCAN-D4": 233.4, "ωB97M(2)": 263.2}, "agreement": "The 4 values agree on its sign. They span 40 kJ/mol, or 15% of ωB97M-V's.", "its_parts_kJ_per_mol": {"ωB97M-V electronic energy": 288.0, "spin–orbit shift": 0.0, "PBE0-D3(BJ) zero-point energy": -14.3, "heating to 298 K": -0.4}, "PBE0-D3(BJ)_entropy_at_298_K_J_per_mol_K": 10, "ωB97M-V_Gibbs_energy_at_1_bar_kJ_per_mol": {"298 K": 270, "500 K": 269, "700 K": 268}, "D3(BJ)_dispersion's_part_of_PBE0's_value_kJ_per_mol": 6.9}, "saddle_in_PBE0-D3(BJ)": {"imaginary_wavenumber_cm⁻¹": 592, "breaking": [{"bond": "C–H", "length_Å": 1.223, "order": 0.64}, {"bond": "As–N", "length_Å": 2.29, "order": 0.33}], "forming": [{"bond": "As–H", "length_Å": 1.92, "order": 0.18}], "moving_hydrogen's_intrinsic_charge_e": -0.01, "centre's_intrinsic_charge_e": 0.95, "atoms_Å": "As 0.000 0.000 0.000; C -0.084 4.075 -0.778; C -0.477 2.781 -0.071; C -1.136 3.090 1.273; N 0.636 1.831 0.006; C 1.738 2.214 0.884; C 3.076 2.049 0.173; C 1.760 1.531 2.254; H 0.658 4.632 -0.201; H -0.955 4.723 -0.901; H 0.337 3.875 -1.763; H -1.242 2.299 -0.691; H -0.443 3.598 1.948; H -1.998 3.747 1.135; H -1.478 2.177 1.764; H 1.620 3.284 1.079; H 3.081 2.613 -0.761; H 3.263 1.001 -0.071; H 3.900 2.400 0.799; H 0.802 1.637 2.765; H 1.984 0.467 2.178; H 2.533 1.979 2.883; C 2.566 -1.935 -1.219; C 1.863 -1.751 0.109; C 2.794 -2.077 1.268; N 0.537 -2.226 0.053; C -0.072 -2.713 1.273; C 0.394 -4.118 1.658; C -1.583 -2.759 1.082; H 3.494 -1.360 -1.283; H 1.905 -1.653 -2.035; H 2.798 -2.997 -1.335; H 1.832 -0.533 0.215; H 3.670 -1.425 1.239; H 2.311 -1.960 2.238; H 3.146 -3.107 1.180; H 0.120 -2.047 2.140; H -0.141 -4.476 2.543; H 1.459 -4.164 1.873; H 0.190 -4.801 0.830; H -2.002 -1.771 0.883; H -1.826 -3.406 0.235; H -2.077 -3.159 1.970; C -1.089 1.639 -3.500; C 0.057 1.015 -2.716; C 1.191 0.585 -3.642; N -0.375 -0.013 -1.765; C -1.245 -1.138 -2.147; C -2.728 -0.784 -2.088; C -0.890 -1.811 -3.461; H -0.714 2.502 -4.053; H -1.886 1.984 -2.841; H -1.523 0.950 -4.227; H 0.487 1.788 -2.085; H 1.528 1.458 -4.207; H 2.039 0.219 -3.064; H 0.903 -0.181 -4.359; H -1.044 -1.886 -1.375; H -3.322 -1.698 -2.157; H -3.037 -0.123 -2.898; H -2.971 -0.299 -1.140; H -1.520 -2.695 -3.573; H 0.147 -2.144 -3.468; H -1.064 -1.174 -4.330"}}, "rates": {"method": "Transition-state theory for this one path, with no tunnelling or recrossing. It's capped where the step or its reverse would outrun the collisions of hard spheres 5 Å across. It's the forward rate alone, in the high-pressure limit, so a small molecule at a reactor's pressure can be far slower, and a surface far faster. The rates aren't checked against measurements, and an error of 10 kJ/mol changes one 8-fold at 300 °C. The methods share their entropies, whose error can be tenfold too, and isn't in the spread.", "200 °C": {"log10_of_the_rate_per_s": {"ωB97M-V": -16.7, "PBE0-D3(BJ)": -14.4, "r²SCAN-D4": -12.3, "ωB97M(2)": -15.6}, "spread_across_methods_in_powers_of_ten": 4.4, "in_ωB97M-V": {"set_by": "the saddle", "ΔH_kJ_per_mol": 273, "log10_of_the_prefactor_of_exp(−ΔH/RT)_per_s": 13.4}}, "300 °C": {"log10_of_the_rate_per_s": {"ωB97M-V": -11.4, "PBE0-D3(BJ)": -9.5, "r²SCAN-D4": -7.8, "ωB97M(2)": -10.5}, "spread_across_methods_in_powers_of_ten": 3.6, "in_ωB97M-V": {"set_by": "the saddle", "ΔH_kJ_per_mol": 272, "log10_of_the_prefactor_of_exp(−ΔH/RT)_per_s": 13.4}}, "400 °C": {"log10_of_the_rate_per_s": {"ωB97M-V": -7.7, "PBE0-D3(BJ)": -6.0, "r²SCAN-D4": -4.6, "ωB97M(2)": -6.9}, "spread_across_methods_in_powers_of_ten": 3.1, "in_ωB97M-V": {"set_by": "the saddle", "ΔH_kJ_per_mol": 272, "log10_of_the_prefactor_of_exp(−ΔH/RT)_per_s": 13.4}}}, "species": [{"species": "As(NiPr2)3", "name": "tris(diisopropylamino)arsine", "formula": "C18H42AsN3", "spin": "singlet", "starts_relaxed": {"by the learned potential": 76, "by DFT, until clearly higher": 1}, "in_PBE0-D3(BJ)": {"bonds_to_the_centre": [{"ligand": "NiPr2", "count": 3, "distances_Å": {"As–N": 1.854}, "bond_order": 0.88, "relaxed_force_constant_N_per_m": 267, "ligand's_intrinsic_charge_e": -0.29}], "angles_degrees": {"N–As–N": [102]}, "centre's_charge_e": {"intrinsic": 0.86, "Bader": 1.51}, "dipole_moment_D": 0.56, "highest_filled_level_eV": -5.22, "orbital_gap_eV": 5.0, "zero_point_energy_kJ_per_mol": 1539.9, "entropy_at_298_K_J_per_mol_K": 756, "strongest_harmonic_infrared_bands_[cm⁻¹,km/mol]": [[1237, 228], [3047, 194], [3054, 120], [3123, 362], [3139, 184]], "atoms_Å": "As 0.000 0.000 0.000; C 2.569 3.118 0.697; C 1.286 2.628 0.031; C 0.354 3.801 -0.256; N 0.666 1.544 0.781; C 0.089 1.898 2.078; C 0.497 0.917 3.168; C -1.428 2.075 2.071; H 2.364 3.593 1.659; H 3.065 3.861 0.068; H 3.260 2.294 0.872; H 1.563 2.209 -0.936; H 0.046 4.302 0.664; H 0.859 4.544 -0.878; H -0.537 3.461 -0.781; H 0.523 2.866 2.344; H 1.582 0.857 3.251; H 0.117 -0.084 2.952; H 0.092 1.223 4.136; H -1.741 2.777 1.299; H -1.927 1.121 1.886; H -1.776 2.447 3.037; C 3.724 -1.104 -1.311; C 2.879 -0.479 -0.204; C 3.615 -0.552 1.131; N 1.532 -1.030 -0.173; C 1.409 -2.424 0.253; C 0.507 -3.224 -0.676; C 0.967 -2.608 1.703; H 4.695 -0.609 -1.377; H 3.227 -1.023 -2.277; H 3.913 -2.163 -1.120; H 2.771 0.580 -0.440; H 4.589 -0.062 1.056; H 3.039 -0.057 1.912; H 3.794 -1.586 1.433; H 2.412 -2.852 0.167; H 0.463 -4.271 -0.367; H 0.870 -3.182 -1.703; H -0.512 -2.832 -0.660; H 1.603 -2.046 2.386; H -0.063 -2.268 1.839; H 1.006 -3.663 1.986; C 0.704 1.891 -3.571; C 0.750 0.594 -2.766; C 0.759 -0.611 -3.702; N -0.289 0.551 -1.747; C -1.666 0.432 -2.227; C -2.245 -0.980 -2.151; C -2.597 1.417 -1.535; H 1.549 1.943 -4.261; H 0.737 2.761 -2.915; H -0.207 1.958 -4.170; H 1.701 0.578 -2.233; H 1.601 -0.549 -4.395; H 0.847 -1.535 -3.133; H -0.153 -0.658 -4.302; H -1.639 0.710 -3.285; H -3.227 -1.018 -2.628; H -2.370 -1.290 -1.111; H -1.595 -1.702 -2.645; H -3.609 1.342 -1.938; H -2.247 2.441 -1.668; H -2.651 1.214 -0.464"}}, {"species": "AsH(NiPr2)2", "name": "bis(diisopropylamino)arsine", "formula": "C12H29AsN2", "spin": "singlet", "starts_relaxed": {"by the learned potential": 48, "by DFT, until clearly higher": 2}, "in_PBE0-D3(BJ)": {"bonds_to_the_centre": [{"ligand": "H", "count": 1, "distances_Å": {"As–H": 1.536}, "bond_order": 0.92, "relaxed_force_constant_N_per_m": 250, "ligand's_intrinsic_charge_e": -0.08}, {"ligand": "NiPr2", "count": 1, "distances_Å": {"As–N": 1.835}, "bond_order": 0.92, "relaxed_force_constant_N_per_m": 290, "ligand's_intrinsic_charge_e": -0.27}, {"ligand": "NiPr2", "count": 1, "distances_Å": {"As–N": 1.86}, "bond_order": 0.87, "relaxed_force_constant_N_per_m": 263, "ligand's_intrinsic_charge_e": -0.28}], "angles_degrees": {"H–As–N": [93, 99], "N–As–N": [97]}, "centre's_charge_e": {"intrinsic": 0.63, "Bader": 1.28}, "dipole_moment_D": 0.44, "highest_filled_level_eV": -5.61, "orbital_gap_eV": 5.38, "zero_point_energy_kJ_per_mol": 1045.6, "entropy_at_298_K_J_per_mol_K": 611, "strongest_harmonic_infrared_bands_[cm⁻¹,km/mol]": [[1235, 199], [2084, 160], [3040, 106], [3119, 295], [3133, 134]], "atoms_Å": "As 0.000 0.000 0.000; H 1.226 0.437 -0.816; C -1.017 -2.296 -2.080; C -0.728 -2.659 -0.625; C -2.013 -2.678 0.192; N 0.278 -1.814 0.008; C 1.631 -2.331 0.157; C 2.315 -2.645 -1.168; C 1.675 -3.526 1.101; H -0.102 -2.282 -2.672; H -1.707 -3.013 -2.533; H -1.479 -1.307 -2.144; H -0.321 -3.674 -0.618; H -1.812 -3.010 1.211; H -2.754 -3.346 -0.255; H -2.451 -1.678 0.240; H 2.185 -1.526 0.648; H 1.818 -3.470 -1.686; H 3.355 -2.936 -1.007; H 2.305 -1.774 -1.826; H 1.159 -4.395 0.687; H 1.206 -3.274 2.053; H 2.709 -3.823 1.290; C 1.217 2.788 1.075; C 1.719 1.514 1.752; C 3.127 1.169 1.285; N 0.831 0.363 1.624; C -0.016 0.039 2.768; C -0.944 1.165 3.214; C 0.816 -0.486 3.931; H 1.200 2.674 -0.011; H 0.210 3.043 1.407; H 1.874 3.631 1.303; H 1.782 1.728 2.824; H 3.517 0.321 1.847; H 3.132 0.905 0.225; H 3.802 2.018 1.420; H -0.643 -0.796 2.434; H -1.567 1.506 2.385; H -0.379 2.021 3.591; H -1.602 0.827 4.017; H 1.470 0.288 4.341; H 1.440 -1.319 3.605; H 0.169 -0.827 4.742"}}, {"species": "iPrN=CMe2", "name": "N-isopropyl-2-propanimine", "formula": "C6H13N", "smiles": "CC(C)=NC(C)C", "spin": "singlet"}], "run_times": ["search over shapes, conformers and spins, with the learned potential OrbMol-v2, 3 runs (20 to 64 atoms): 51 to 901 s each on 4 vCPUs (AMD EPYC, Intel Xeon).", "PBE0-D3(BJ) relaxations and vibrations, in the DFT code (64 atoms): 877 s on 32 vCPUs (AMD EPYC).", "single points in four functionals, with PBE0's charges and bond orders, in the DFT code, 2 runs (64 atoms): 501 to 833 s each on 32 vCPUs (AMD EPYC).", "PBE0-D3(BJ) relaxations and vibrations, in the DFT code (44 atoms): 777 s on 16 vCPUs (AMD EPYC).", "single points in four functionals, with PBE0's charges and bond orders, in the DFT code (44 atoms): 400 s on 16 vCPUs (AMD EPYC).", "PBE0-D3(BJ) relaxations and vibrations, in the DFT code (20 atoms): 37 s on 8 vCPUs (AMD EPYC).", "single points in four functionals, with PBE0's charges and bond orders, in the DFT code (20 atoms): 65 s on 8 vCPUs (AMD EPYC).", "search for the saddle point, with the learned potential OrbMol-v2 (64 atoms): 3,470 s on 4 vCPUs (Intel Xeon).", "PBE0-D3(BJ) saddle search and vibrations, in the DFT code (64 atoms): 2,196 s on 32 vCPUs (AMD EPYC)."]}